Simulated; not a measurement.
{"formula": "Ca3Ga2Sb4", "space_group": "Pnnm", "property": "plasma frequency and Fermi velocity", "method": {"name": "r²SCAN+rVV10", "program": "The DFT code and BoltzTraP2 26.3.1", "known_error": "In our tests on 28 metals, its plasma frequencies missed the measured ones by 13% in the median and were mostly too high, most of all in the magnets Fe and FeSn, at 1.7 and 2.6 times the measured."}, "caution": "Some of these results are doubtful; see the notes after them.", "structure": {"cell": {"a": 6.851, "b": 16.795, "c": 4.486}, "sites": [["Ca", "2a", 0, 0, 0], ["Ca", "4g", 0.2765, 0.1945, 0], ["Ga", "4g", 0.1425, 0.4107, 0], ["Sb", "4g", 0.2308, 0.8306, 0], ["Sb", "4g", 0.2409, 0.5663, 0]], "relaxed_in": "r²SCAN+rVV10", "starting_structure": "a calculated one from the Alexandria database"}, "values": {"plasma_frequency_eV": null, "rms_fermi_velocity_1e5_m_per_s": null, "resistivity_times_mean_free_path_1e-16_ohm_m2": null}, "ground_state": {"method": "r²SCAN+rVV10", "program": "dft", "energy_above_hull_meV_per_atom": 30, "magnetic_order": "none"}, "notes_on_the_results": {"notes": ["BoltzTraP2 interpolated the bands from 1310 irreducible k-points. The sums over the Fermi surface are at 300 K, without spin–orbit coupling. The plasma frequency is Drude's, unscreened. All electrons are taken to have one mean free path λ, which isn't calculated. Correlations that make electrons heavier are left out. The figures below failed a check, so they are only a guide, and aren't given as values.", "The plasma frequency is 0.36 eV along a, 0.32 along c and 0.28 along b, with a root mean square of 0.32. The root-mean-square velocity is 2.97 × 10⁵ m/s. On their own k-mesh, these sums have 0.013 states per eV and atom at the Fermi level.", "The resistivity times λ is 1400 × 10⁻¹⁶ Ω m² along a, 1400 along c and 1700 along b, with a harmonic mean of 1500. A product of over 999 isn't given as a value, since it is only rough, and the k-mesh's noise can make it far too low.", "With under 0.02 states per eV and atom at the Fermi level the sums are unsure, since the k-meshes may miss or misjudge such small pockets of carriers.", "The remaining notes are on the crystal's structure and ground state.", "The ground state's bands, in r²SCAN+rVV10, touch or overlap only slightly, and that functional can close a real gap."]}, "run_times": {"this_property": ["r²SCAN+rVV10 single point with band energies, 9 runs (18 atoms, 100 k-points): from 24 s (bands at 200 k-points) to 2.3 min (bands at 1,310 k-points) on 16 vCPUs, summing to 9.4 min.", "BoltzTraP2, band interpolation and Boltzmann transport, 5 runs (18 atoms): from 1 s (8 bands, 36 irreducible k-points) to 11 s (8 bands, 1,310 irreducible k-points) on 4 vCPUs (AMD EPYC), summing to 19 s.", "Together these used 2.5 vCPU-hours."]}}